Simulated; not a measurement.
{"formula": "N", "space_group": "R-3c", "property": "electric field gradients and quadrupole couplings", "method": {"name": "r²SCAN+rVV10", "program": "dft", "known_error": "In our tests on 74 crystals, 83 quadrupole couplings of various elements lay typically 10% from the measured ones, and within 25% four times in five, though small ones can be far off."}, "notes": ["The gradients are for atoms at rest. Vzz is the tensor's principal value of largest size. A coupling is the size of eQVzz/h, for the isotope's tabulated quadrupole moment Q (Stone, IAEA, INDC(NDS)-0833, 2021). A site's number counts its element's sites in the structure's order.", "The remaining notes are on the crystal's structure and ground state.", "In a crystal of molecules, the gap in r²SCAN+rVV10 was typically 35 to 45% narrower than by G₀W₀ in our tests."], "values": {"sites": {"N1": {"Vzz_1e21_V_per_m2": -11.5, "asymmetry": 0.0, "Vzz_axis": "along c (towards a neighbouring N)", "isotope": "14N", "quadrupole_coupling_size_MHz": 5.67, "highest_NQR_line_MHz": 4.25}, "N2": {"Vzz_1e21_V_per_m2": -11.5, "asymmetry": 0.01, "Vzz_axis": "towards a neighbouring N", "isotope": "14N", "quadrupole_coupling_size_MHz": 5.69, "highest_NQR_line_MHz": 4.27}}}, "structure": {"cell": {"a": 9.321, "c": 12.86}, "sites": [["N", "12c", 0, 0, 0.0425], ["N", "36f", 0.0557, 0.2665, 0.2258]], "relaxed_in": "r²SCAN+rVV10", "starting_structure": "a calculated one from the Materials Project"}, "ground_state": {"method": "r²SCAN+rVV10", "program": "dft", "energy_above_hull_meV_per_atom": 0, "magnetic_order": "none"}, "notes_on_the_results": {"notes": ["By Löwdin's projections, N1's p orbital along the axis of Vzz holds 1.36 electrons, and the two across it 0.98 each on average; N2's p orbital along the axis of Vzz holds 1.36 electrons, and the two across it 0.98 each on average. These counts move charge from anions to cations, so they compare only between sites with like neighbours, and to about 0.03 electron. In our tests such counts followed large changes of a gradient, but not always those of about 10%."]}, "run_times": {"this_property": ["r²SCAN+rVV10 single point with electric field gradients (16 atoms, 112 k-points): 15 s on 4 vCPUs (Intel Xeon).", "r²SCAN+rVV10 single point (16 atoms, 112 k-points): 18 s on 4 vCPUs (Intel Xeon).", "Together these used 2.2 vCPU-minutes."]}}